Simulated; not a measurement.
{"formula": "Zn2Ta2O7", "space_group": "C2/m", "property": "electronic permittivity and Born charges", "method": {"name": "HSE06 perturbation theory, with the ions held, on the structure from r²SCAN", "program": "dft", "known_error": "In our tests of HSE06 on 19 crystals without moments, the electronic permittivity was typically 2% from the measured one, and at worst 35% too low."}, "notes": ["The indices and the reflectance, at normal incidence, hold well below the gap and above the vibrations, and the polarisability is by Clausius and Mossotti's relation. A single permittivity is a mean over directions, and the single index and the reflectance follow from the mean electronic permittivity. The principal indices are listed lowest first, and the birefringence is their spread.", "Tensors have x along a and y in the plane of a and b, and a Born tensor is that of the atom at its site's listed position, with a row for each direction of the field. An element's sites are numbered in the structure's order.", "The values leave out spin–orbit coupling.", "The remaining notes are on the crystal's structure and ground state.", "In a wide-gap oxide of Ti, V, Nb, Ta, Mo or W, the gap in r²SCAN is typically 0 to 15% below the measured edge of absorption, by our tests."], "caution": "Some of these results are doubtful; see the notes after them.", "values": {"electronic_permittivity": 3.6, "refractive_index": 1.9, "principal_refractive_indices": [1.871, 1.908, 1.911], "birefringence": 0.04, "reflectance_below_the_gap": 0.096, "electronic_polarisability_Å3_per_formula_unit": 16.4, "electronic_permittivity_tensor": [[3.65, 0, -0.01], [0, 3.64, 0], [-0.01, 0, 3.5]], "born_charges_e": [{"site": "Zn", "mean": 2.57, "tensor": [[2.26, 0, -0.01], [0, 2.6, 0], [0.01, 0, 2.85]]}, {"site": "Ta", "mean": 5.15, "tensor": [[6.23, 0, -0.28], [0, 4.93, 0], [-0.27, 0, 4.3]]}, {"site": "O1", "mean": -2.6, "tensor": [[-5.66, 0, 1.38], [0, -0.89, 0], [1.58, 0, -1.25]]}, {"site": "O2", "mean": -2.3, "tensor": [[-2.58, 0, -0.61], [0, -1.4, 0], [-0.55, 0, -2.91]]}, {"site": "O3", "mean": -2.06, "tensor": [[-1.54, 0.17, 0.11], [0.16, -2.84, 1.25], [0.01, 1.16, -1.81]]}]}, "structure": {"cell": {"a": 6.729, "b": 8.5, "c": 5.33, "beta": 104.14}, "sites": [["Zn", "4g", 0, 0.3145, 0], ["Ta", "4i", 0.2495, 0, 0.3977], ["O", "2c", 0, 0, 0.5], ["O", "4i", 0.4523, 0, 0.7273], ["O", "8j", 0.2127, 0.1817, 0.2075]], "relaxed_in": "r²SCAN", "starting_structure": "a calculated one from the Alexandria database"}, "ground_state": {"method": "r²SCAN", "program": "dft", "energy_above_hull_meV_per_atom": 101, "magnetic_order": "none"}, "notes_on_the_results": {"notes": ["The structure's stability wasn't tested in HSE06. In r²SCAN a vibration at Γ is imaginary, at 73i cm⁻¹.", "The remaining notes are on the crystal's structure and ground state.", "Another structure of this formula, one built by analogy with a form of Zn₂V₂O₇, in space group C2/c, lies 24 meV per atom below the crystal."]}, "run_times": {"this_property": ["HSE06 single point (11 atoms, 24 k-points): 9 s on 16 vCPUs (AMD EPYC).", "HSE06 DFPT permittivity and Born charges with their ground state, 2 runs (11 atoms): 5.5 min (24 k-points) and 9.3 min (75 k-points) on 16 vCPUs (AMD EPYC).", "Together these used 4.0 vCPU-hours."]}}